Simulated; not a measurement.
{"formula": "La3Ni6Zn5", "space_group": "Immm", "property": "electric field gradients and quadrupole couplings", "method": {"name": "r²SCAN", "program": "our DFT code", "known_error": "In our tests on 74 crystals, 83 quadrupole couplings of various elements lay typically 10% from the measured ones, and within 25% four times in five, though small ones can be far off."}, "notes": ["The gradients are for atoms at rest. Vzz is the tensor's principal value of largest size. A coupling is the size of eQVzz/h, for the isotope's tabulated quadrupole moment Q (Stone, IAEA, INDC(NDS)-0833, 2021). A site's number counts its element's sites in the structure's order."], "caution": "Some of these results are doubtful; see the notes after them.", "values": {"sites": {"La1": {"Vzz_1e21_V_per_m2": -6.6, "asymmetry": 0.57, "Vzz_axis": "along b", "isotope": "139La", "quadrupole_coupling_size_MHz": 32.9, "highest_NQR_line_MHz": 6.8}, "La2": {"Vzz_1e21_V_per_m2": 4.51, "asymmetry": 0.35, "Vzz_axis": "along c", "isotope": "139La", "quadrupole_coupling_size_MHz": 22.5, "highest_NQR_line_MHz": 4.76}, "Ni1": {"Vzz_1e21_V_per_m2": 2.46, "asymmetry": 0.47, "isotope": "61Ni", "quadrupole_coupling_size_MHz": 9.63, "highest_NQR_line_MHz": 4.99}, "Ni2": {"Vzz_1e21_V_per_m2": 5.54, "asymmetry": 0.15, "isotope": "61Ni", "quadrupole_coupling_size_MHz": 21.7, "highest_NQR_line_MHz": 10.9}, "Zn1": {"Vzz_1e21_V_per_m2": -7.45, "asymmetry": 0.09, "isotope": "67Zn", "quadrupole_coupling_size_MHz": 22.0, "highest_NQR_line_MHz": 6.58}, "Zn2": {"Vzz_1e21_V_per_m2": 3.47, "asymmetry": 0.35, "isotope": "67Zn", "quadrupole_coupling_size_MHz": 10.2, "highest_NQR_line_MHz": 3.0}}}, "structure": {"cell": {"a": 4.207, "b": 9.108, "c": 12.319}, "sites": [["La", "2a", 0, 0, 0], ["La", "4i", 0, 0, 0.316], ["Ni", "4h", 0, 0.2073, 0.5], ["Ni", "8l", 0, 0.2731, 0.1033], ["Zn", "2d", 0.5, 0, 0.5], ["Zn", "8l", 0, 0.3326, 0.3184]], "relaxed_in": "r²SCAN", "starting_structure": "a calculated one from the Alexandria database"}, "ground_state": {"method": "r²SCAN", "program": "our DFT code", "energy_above_hull_meV_per_atom": 36, "magnetic_order": "none"}, "notes_on_the_results": {"notes": ["The gradient at Ni1 and Ni2 is less sure than the known error says. In our repeats of gradients over 0.3 × 10²¹ V/m² that passed our other checks, our DFT code's and VASP's sizes differed by over a quarter at 17 of 48 sites of Ni and 12 of 44 of Ir, against 4% of all others.", "At Ni1, Ni2, Zn1 and Zn2, a coarser mesh of k-points may change the gradient by up to a quarter, or by 0.04 × 10²¹ V/m² where it is small."]}, "run_times": {"this_property": ["Our DFT code, r²SCAN single point with electric field gradients, 2 runs (14 atoms): 17 s (400 k-points) and 34 s (864 k-points) on 16 vCPUs (AMD EPYC)."]}}